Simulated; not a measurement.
{"formula": "RbSm(CO3)2", "space_group": "C2/c", "property": "infrared spectrum", "method": {"name": "r²SCAN, from the harmonic vibrations at Γ and the Born charges", "program": "our DFT code", "known_error": "In our tests of r²SCAN on 200 measured infrared and Raman lines of 41 crystals, half of the frequencies were within 1.6% and nine in ten within 7%, soft ones worst, but no intensity was compared with a measurement; none of those tests used our PAW files with 4f in the core."}, "notes": ["By symmetry, the optical modes are 14Ag + 16Bg, seen in Raman spectra alone; and 13Au + 14Bu, seen in infrared spectra alone.", "Only a few kinds of bond are examined in naming a mode's motion, so it may also stretch others.", "The lines are at their harmonic, transverse frequencies. Stability away from Γ wasn't calculated. Intensities are areas, averaged over directions and for a mole of the formula as it's written. A relative one has the largest as 100, and is null where symmetry forbids the line. Brackets give the direction of the field that is absorbed. Only the main shares of the kinetic energy are given.", "The remaining notes are on the crystal's structure and ground state.", "Sm is calculated as trivalent, with its 4f electrons held in the core, so their moment and levels are left out. Its PAW file is pslibrary's, regenerated with an added f projector that was set by agreement with VASP.", "Sm's empty 4f level may really lie below the conduction band, and narrow the gap.", "The gap in r²SCAN is usually too narrow, unless a real 4f level lies inside it."], "caution": "Some of these results are doubtful; see the notes after them.", "structure": {"cell": {"a": 8.803, "b": 9.589, "c": 7.154, "beta": 111.08}, "sites": [["Rb", "4e", 0, 0.1159, 0.25], ["Sm", "4e", 0, 0.5982, 0.25], ["C", "8f", 0.2279, 0.3786, 0.2531], ["O", "8f", 0.0865, 0.3829, 0.107], ["O", "8f", 0.1738, 0.2212, 0.73], ["O", "8f", 0.2407, 0.0212, 0.6198]], "relaxed_in": "r²SCAN", "starting_structure": "a calculated one from the Materials Project"}, "values": {"infrared_active_lines": 27, "strongest_line_cm-1": 1354, "its_intensity_km_per_mol": 2712, "total_intensity_km_per_mol": 8141, "highest_polar_longitudinal_frequency_cm-1": 1625, "lines": [{"frequency_cm-1": 60, "symmetry": "Bg", "relative_intensity": null, "raman_active": true, "kinetic_energy": "Rb 47%, Sm 32%, O 18%"}, {"frequency_cm-1": 62, "symmetry": "Bu (⊥ b)", "relative_intensity": 0, "raman_active": false, "kinetic_energy": "Rb 60%, O 25%"}, {"frequency_cm-1": 69, "symmetry": "Ag", "relative_intensity": null, "raman_active": true, "kinetic_energy": "Rb 46%, O 24%, Sm 24%"}, {"frequency_cm-1": 70, "symmetry": "Bg", "relative_intensity": null, "raman_active": true, "kinetic_energy": "Rb 54%, O 43%"}, {"frequency_cm-1": 83, "symmetry": "Ag", "relative_intensity": null, "raman_active": true, "kinetic_energy": "Rb 43%, Sm 41%"}, {"frequency_cm-1": 87, "symmetry": "Au (∥ b)", "relative_intensity": 0, "raman_active": false, "kinetic_energy": "Rb 63%, Sm 24%"}, {"frequency_cm-1": 95, "symmetry": "Bg", "relative_intensity": null, "raman_active": true, "kinetic_energy": "Rb 45%, O 40%"}, {"frequency_cm-1": 99, "symmetry": "Bg", "relative_intensity": null, "raman_active": true, "kinetic_energy": "Rb 39%, Sm 31%, O 27%"}, {"frequency_cm-1": 101, "symmetry": "Bu (⊥ b)", "relative_intensity": 0, "raman_active": false, "kinetic_energy": "Rb 70%, O 16%"}, {"frequency_cm-1": 113, "symmetry": "Bu (⊥ b)", "relative_intensity": 1, "raman_active": false, "kinetic_energy": "O 73%, Sm 17%", "motion": "turns CO₃ groups"}, {"frequency_cm-1": 124, "symmetry": "Au (∥ b)", "relative_intensity": 1, "raman_active": false, "kinetic_energy": "O 88%"}, {"frequency_cm-1": 129, "symmetry": "Ag", "relative_intensity": null, "raman_active": true, "kinetic_energy": "O 82%", "motion": "shifts CO₃ groups"}, {"frequency_cm-1": 133, "symmetry": "Au (∥ b)", "relative_intensity": 1, "raman_active": false, "kinetic_energy": "O 80%", "motion": "shifts CO₃ groups"}, {"frequency_cm-1": 139, "symmetry": "Bg", "relative_intensity": null, "raman_active": true, "kinetic_energy": "Sm 63%, O 32%"}, {"frequency_cm-1": 144, "symmetry": "Bg", "relative_intensity": null, "raman_active": true, "kinetic_energy": "O 70%, Sm 19%"}, {"frequency_cm-1": 146, "symmetry": "Ag", "relative_intensity": null, "raman_active": true, "kinetic_energy": "O 71%", "motion": "shifts CO₃ groups"}, {"frequency_cm-1": 154, "symmetry": "Bu (⊥ b)", "relative_intensity": 3, "raman_active": false, "kinetic_energy": "O 69%, Sm 25%"}, {"frequency_cm-1": 162, "symmetry": "Bu (⊥ b)", "relative_intensity": 4, "raman_active": false, "kinetic_energy": "O 74%"}, {"frequency_cm-1": 171, "symmetry": "Bg", "relative_intensity": null, "raman_active": true, "kinetic_energy": "O 65%, Sm 24%"}, {"frequency_cm-1": 181, "symmetry": "Ag", "relative_intensity": null, "raman_active": true, "kinetic_energy": "O 98%", "motion": "turns CO₃ groups"}, {"frequency_cm-1": 185, "symmetry": "Au (∥ b)", "relative_intensity": 2, "raman_active": false, "kinetic_energy": "O 87%", "motion": "turns CO₃ groups"}, {"frequency_cm-1": 202, "symmetry": "Bu (⊥ b)", "relative_intensity": 0, "raman_active": false, "kinetic_energy": "O 83%", "motion": "shifts CO₃ groups"}, {"frequency_cm-1": 205, "symmetry": "Bg", "relative_intensity": null, "raman_active": true, "kinetic_energy": "O 86%", "motion": "shifts CO₃ groups"}, {"frequency_cm-1": 214, "symmetry": "Au (∥ b)", "relative_intensity": 7, "raman_active": false, "kinetic_energy": "O 80%", "motion": "turns CO₃ groups"}, {"frequency_cm-1": 216, "symmetry": "Ag", "relative_intensity": null, "raman_active": true, "kinetic_energy": "O 91%", "motion": "turns CO₃ groups"}, {"frequency_cm-1": 225, "symmetry": "Bu (⊥ b)", "relative_intensity": 8, "raman_active": false, "kinetic_energy": "O 77%, Sm 18%", "motion": "stretches Sm–O"}, {"frequency_cm-1": 241, "symmetry": "Ag", "relative_intensity": null, "raman_active": true, "kinetic_energy": "O 70%, Sm 17%", "motion": "shifts CO₃ groups"}, {"frequency_cm-1": 244, "symmetry": "Bg", "relative_intensity": null, "raman_active": true, "kinetic_energy": "O 83%"}, {"frequency_cm-1": 264, "symmetry": "Au (∥ b)", "relative_intensity": 7, "raman_active": false, "kinetic_energy": "O 78%", "motion": "shifts CO₃ groups"}, {"frequency_cm-1": 284, "symmetry": "Bg", "relative_intensity": null, "raman_active": true, "kinetic_energy": "O 78%", "motion": "shifts CO₃ groups"}, {"frequency_cm-1": 285, "symmetry": "Bu (⊥ b)", "relative_intensity": 12, "raman_active": false, "kinetic_energy": "O 74%, Sm 18%", "motion": "stretches Sm–O"}, {"frequency_cm-1": 320, "symmetry": "Au (∥ b)", "relative_intensity": 0, "raman_active": false, "kinetic_energy": "O 92%", "motion": "turns CO₃ groups"}, {"frequency_cm-1": 329, "symmetry": "Ag", "relative_intensity": null, "raman_active": true, "kinetic_energy": "O 92%", "motion": "turns CO₃ groups"}, {"frequency_cm-1": 660, "symmetry": "Bu (⊥ b)", "relative_intensity": 0, "raman_active": false, "kinetic_energy": "O 92%", "motion": "bends CO₃ groups"}, {"frequency_cm-1": 664, "symmetry": "Au (∥ b)", "relative_intensity": 0, "raman_active": false, "kinetic_energy": "O 92%", "motion": "bends CO₃ groups"}, {"frequency_cm-1": 666, "symmetry": "Bg", "relative_intensity": null, "raman_active": true, "kinetic_energy": "O 92%", "motion": "bends CO₃ groups"}, {"frequency_cm-1": 672, "symmetry": "Ag", "relative_intensity": null, "raman_active": true, "kinetic_energy": "O 91%", "motion": "bends CO₃ groups"}, {"frequency_cm-1": 743, "symmetry": "Bu (⊥ b)", "relative_intensity": 0, "raman_active": false, "kinetic_energy": "O 91%", "motion": "bends CO₃ groups"}, {"frequency_cm-1": 744, "symmetry": "Bg", "relative_intensity": null, "raman_active": true, "kinetic_energy": "O 91%", "motion": "bends CO₃ groups"}, {"frequency_cm-1": 752, "symmetry": "Ag", "relative_intensity": null, "raman_active": true, "kinetic_energy": "O 92%", "motion": "bends CO₃ groups"}, {"frequency_cm-1": 761, "symmetry": "Au (∥ b)", "relative_intensity": 0, "raman_active": false, "kinetic_energy": "O 90%", "motion": "bends CO₃ groups"}, {"frequency_cm-1": 848, "symmetry": "Bu (⊥ b)", "relative_intensity": 3, "raman_active": false, "kinetic_energy": "C 80%, O 20%", "motion": "bends CO₃ groups"}, {"frequency_cm-1": 849, "symmetry": "Au (∥ b)", "relative_intensity": 1, "raman_active": false, "kinetic_energy": "C 78%, O 22%", "motion": "bends CO₃ groups"}, {"frequency_cm-1": 850, "symmetry": "Bg", "relative_intensity": null, "raman_active": true, "kinetic_energy": "C 79%, O 21%", "motion": "bends CO₃ groups"}, {"frequency_cm-1": 851, "symmetry": "Ag", "relative_intensity": null, "raman_active": true, "kinetic_energy": "C 79%, O 21%", "motion": "bends CO₃ groups"}, {"frequency_cm-1": 1096, "symmetry": "Bu (⊥ b)", "relative_intensity": 4, "raman_active": false, "kinetic_energy": "O 97%", "motion": "stretches C–O symmetrically"}, {"frequency_cm-1": 1097, "symmetry": "Au (∥ b)", "relative_intensity": 0, "raman_active": false, "kinetic_energy": "O 98%", "motion": "stretches C–O symmetrically"}, {"frequency_cm-1": 1098, "symmetry": "Bg", "relative_intensity": null, "raman_active": true, "kinetic_energy": "O 98%", "motion": "stretches C–O symmetrically"}, {"frequency_cm-1": 1105, "symmetry": "Ag", "relative_intensity": null, "raman_active": true, "kinetic_energy": "O 99%", "motion": "stretches C–O symmetrically"}, {"frequency_cm-1": 1354, "symmetry": "Bu (⊥ b)", "relative_intensity": 100, "raman_active": false, "kinetic_energy": "C 71%, O 28%", "motion": "stretches C–O antisymmetrically"}, {"frequency_cm-1": 1395, "symmetry": "Ag", "relative_intensity": null, "raman_active": true, "kinetic_energy": "C 71%, O 29%", "motion": "stretches C–O antisymmetrically"}, {"frequency_cm-1": 1407, "symmetry": "Bg", "relative_intensity": null, "raman_active": true, "kinetic_energy": "C 71%, O 29%", "motion": "stretches C–O antisymmetrically"}, {"frequency_cm-1": 1410, "symmetry": "Au (∥ b)", "relative_intensity": 6, "raman_active": false, "kinetic_energy": "C 71%, O 29%", "motion": "stretches C–O antisymmetrically"}, {"frequency_cm-1": 1504, "symmetry": "Ag", "relative_intensity": null, "raman_active": true, "kinetic_energy": "C 73%, O 27%", "motion": "stretches C–O antisymmetrically"}, {"frequency_cm-1": 1513, "symmetry": "Bu (⊥ b)", "relative_intensity": 42, "raman_active": false, "kinetic_energy": "C 73%, O 27%", "motion": "stretches C–O antisymmetrically"}, {"frequency_cm-1": 1515, "symmetry": "Bg", "relative_intensity": null, "raman_active": true, "kinetic_energy": "C 73%, O 27%", "motion": "stretches C–O antisymmetrically"}, {"frequency_cm-1": 1517, "symmetry": "Au (∥ b)", "relative_intensity": 93, "raman_active": false, "kinetic_energy": "C 73%, O 27%", "motion": "stretches C–O antisymmetrically"}]}, "ground_state": {"method": "r²SCAN", "program": "our DFT code", "energy_above_hull_meV_per_atom": 0, "magnetic_order_without_4f_moments": "none"}, "notes_on_the_results": {"notes": ["The second strongest line, at 1517 cm⁻¹, is 93% as strong as the strongest, so a small error could make them change places.", "The Born charges, as means over directions and each element's atoms, are 1.23 for Rb, 4.11 for Sm, 2.32 for C and −1.66 for O. A line's dipole needn't follow from the mean Born charges, since their principal values run from 0.33 to 3.84 for C and from −3.64 to −0.70 for O."]}, "run_times": {"this_property": ["Our DFT code, r²SCAN DFPT Γ-point phonons, permittivity and Born charges with their ground state (20 atoms, 45 k-points): 7.2 min on 16 vCPUs (Intel Xeon)."]}}